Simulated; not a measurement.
{"formula": "PtGeF6", "space_group": "C2/m", "property": "relaxed structure and formation energy", "method": {"name": "r²SCAN+rVV10", "program": "dft", "known_error": "On layered crystals in our tests, it missed measured formation enthalpies by 0.08 eV per atom and volumes by 1.9% on average; but in 131 F-rich crystals, r²SCAN+rVV10, mostly without a U, made every volume smaller than the measured one, by 6% on average. Its competing phases and elements may have used any of our builds. Put on one zero, their energies agreed within 0.13 meV per atom in nine of ten, but about one magnetic run in fifty ended in another state."}, "notes": ["A learned potential took the relaxation's first steps, and DFT finished it. No distortion of lower symmetry was looked for, except any that an order of spins or orbitals brings, so the crystal may be unstable against one.", "The values with spin–orbit coupling rest on a further run, with no atom moved. All the others leave it out.", "The hull is built from a list of measured and predicted phases of these elements, in the same method. Most of those were relaxed by a learned potential and then loosely by DFT, which in a few left the potential's cell as it was.", "In our tests the cohesive energies of 22 transition metals missed by 0.4 eV per atom on average, and a compound carries its elements' errors in proportion.", "A label such as F1 counts that element's sites, in the structure's order.", "The formation energy is relative to fcc Pt, diamond Ge and F₂ molecules.", "Our list of phases has no other structure of this formula, so none was compared.", "In our tests on compounds of Rh, Ir, Pd, Pt or Au with oxygen or a halogen, the gap in r²SCAN+rVV10 was typically 30 to 50% narrower than HSE06's, which may itself be too wide.", "With spin–orbit coupling a gap in r²SCAN+rVV10 is usually too narrow, so it needn't be nearer the real one than the gap without."], "values": {"formation_energy_eV_per_atom": -2.018, "energy_above_hull_meV_per_atom": 48, "cohesive_energy_eV_per_atom": 3.96, "band_gap_eV": 2.05, "gap_is_direct": false, "least_direct_gap_eV": 2.06, "density_g_per_cm3": 6.22, "volume_Å3_per_atom": 12.74, "magnetic_order": "none", "formation_energy_with_spin_orbit_eV_per_atom": -2.019, "band_gap_with_spin_orbit_eV": 1.85, "least_direct_gap_with_spin_orbit_eV": 1.85, "dimensions_of_bonding": 2, "is_polar": false, "nearest_neighbours_Å": {"Ge–F": 1.72, "Pt–F": 2.0}, "neighbours": {"Pt": "4 F at 2.00 Å [PtF₄ square, angles 85 to 95°]", "Ge": "6 F (2 at 1.72 and 4 at 1.86 Å) [GeF₆ octahedron]", "F1": "1 Ge at 1.72 Å", "F2": "1 Ge at 1.86 Å and 1 Pt at 2.00 Å (Ge–F–Pt 130°)"}, "shortest_distances_of_other_pairs_Å": {"Pt–Ge": 3.5}, "lowest_mixture_of_other_formulas": [{"formula": "GeF4", "space_group": "Cmce", "share_of_atoms": 0.625, "formation_energy_eV_per_atom": -2.577, "structure_is_from": "our own calculations"}, {"formula": "PtF4", "space_group": "Fdd2", "share_of_atoms": 0.312, "formation_energy_eV_per_atom": -1.458, "structure_is_from": "the Materials Project"}, {"formula": "Pt", "share_of_atoms": 0.062}], "energy_above_that_mixture_meV_per_atom": 48}, "structure": {"cell": {"a": 8.929, "b": 5.308, "c": 4.56, "beta": 109.4}, "sites": [["Pt", "2a", 0, 0, 0], ["Ge", "2d", 0, 0.5, 0.5], ["F", "4i", 0.335, 0, 0.6142], ["F", "8j", 0.0959, 0.2535, 0.7921]], "relaxed_in": "r²SCAN+rVV10", "before_relaxation": {"source": "a calculated one from the Alexandria database", "space_group": "P-1", "cell": {"a": 4.723, "b": 5.408, "c": 5.507, "alpha": 63.32, "beta": 70.09, "gamma": 89.85}, "sites": [["Pt", "1a", 0, 0, 0], ["Ge", "1e", 0.5, 0.5, 0], ["F", "2i", 0.1894, 0.1784, 0.175], ["F", "2i", 0.2044, 0.6729, 0.176], ["F", "2i", 0.4219, 0.6513, 0.6824]]}}, "notes_on_the_results": {"notes": ["The crystal's relaxation began in space group P-1 with 8 atoms in the primitive cell, and ended within 0.03 Å of the higher symmetry of space group C2/m.", "Through its 4 F, Pt shares corners with 4 Ge. Through its 6 F, Ge shares corners with 4 Pt.", "The strongest bonds, judged by their lengths, form layers, and the shortest contact between those is F–F at 2.78 Å.", "The GeF₄ in the mixture lies 25 meV per atom below a measured form, which is in space group I-43m (COD 1530188).", "No moments survive from a start with parallel spins.", "The band gap is indirect, from a point near k = (0, 0.29, 0.5) to a point near k = (0, 0.49, 0.5). At their nearest, the two edges' k-points lie 0.24 Å⁻¹ apart. The least direct gap lies at a point near k = (0, 0.46, 0.5). Here k is in the reciprocal axes of the conventional cell."]}, "run_times": {"relaxation_and_ground_state": ["The learned potential PET-MAD, first guess at the structure, which DFT may not use (8 atoms): 17 s on 4 vCPUs (AMD EPYC).", "r²SCAN+rVV10 single point, 2 runs (8 atoms): 5 s (60 k-points) and 15 s (100 k-points, spin-polarised) on 4 vCPUs (AMD EPYC).", "r²SCAN+rVV10 relaxation, 3 runs (8 atoms): from 6 s (100 k-points, 3 steps) to 10 s (100 k-points, 9 steps) on 16 vCPUs (AMD EPYC), summing to 23 s.", "r²SCAN+rVV10 single point with band energies, 2 runs (8 atoms, 105 k-points): 6 s (bands at 23 k-points) and 9 s (bands at 152 k-points) on 4 vCPUs (AMD EPYC).", "r²SCAN+rVV10+SOC single point with band energies, 2 runs (8 atoms, 60 k-points): 5 s (bands at 13 k-points) and 5 s (with a search for the band edges over many further k-points) on 16 vCPUs (AMD EPYC).", "Together these used 12 vCPU-minutes."]}}